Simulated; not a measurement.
{"formula": "Sr2Cu3", "space_group": "Cmcm", "property": "Bader charges", "method": {"name": "r²SCAN, with Bader's analysis of the density", "program": "our DFT code", "known_error": "In our tests on over 100 crystals, our DFT code's and VASP's mean charges of an element differed by 0.01 e in the median, and by about 0.3 e at most, in perchlorates, where our DFT code's match a calculation with all the electrons."}, "notes": ["Sites are numbered by element in the order of the structure's list, and are given only where an element's atoms differ by 0.05 e or more.", "A Bader charge is not an oxidation state: in a salt it's usually smaller, and in an alloy it also counts how the atoms share the space.", "Our own script averages the atoms' charges, and gives any maximum of the density on a bond between two like atoms of a non-metal or metalloid to those atoms.", "Electrons between the atoms, as in an electride, count as an atom's unless the density has a maximum there."], "values": {"mean_charges_e": {"Sr": 1.27, "Cu": -0.85}, "charges_of_unlike_sites_e": {"Sr1": 1.34, "Sr2": 1.2, "Cu1": -0.72, "Cu2": -0.67, "Cu3": -1.15}, "mean_basin_volumes_Å3": {"Sr": 22.1, "Cu": 26.4}}, "structure": {"cell": {"a": 4.309, "b": 26.888, "c": 4.261}, "sites": [["Sr", "4c", 0, 0.0672, 0.25], ["Sr", "4c", 0, 0.8021, 0.25], ["Cu", "4c", 0, 0.3867, 0.25], ["Cu", "4c", 0, 0.4775, 0.25], ["Cu", "4c", 0, 0.6589, 0.25]], "relaxed_in": "r²SCAN", "starting_structure": "a calculated one from the Alexandria database"}, "ground_state": {"method": "r²SCAN", "program": "our DFT code", "energy_above_hull_meV_per_atom": 41, "magnetic_order": "none"}, "run_times": {"this_property": ["Our DFT code, r²SCAN single point with Bader charges (10 atoms, 384 k-points): 55 s on 4 vCPUs (AMD EPYC)."]}}